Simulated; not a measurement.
{"material": "amorphous Hf₀.₉Lu₀.₁O₁.₉₅ on Si", "family": "amorphous insulators on silicon, germanium and other cubic channels", "design": {"channel": "Si", "host": "Hf", "guest": "Lu", "share": 0.1, "nitrogen": 0}, "what": "one cell of amorphous Hf₀.₉Lu₀.₁O₁.₉₅", "formula": "Hf32Lu4O70", "method": "Quenched from the melt with the learned potential PET-MAD, which also gave the vibrations, and relaxed with its cell in r²SCAN (our DFT code). The gap with vibrations is from one snapshot, so its difference from the gap at rest is noisy. A gap is at Γ. It passes over one filled level for every 20 anions, and up to as many empty ones that are spread over fewer than ten atoms. The optical permittivity is from r²SCAN in VASP.", "check_against_measurements": {"summary": "This method failed its check, against internal photoemission from one group on 12 channels and photoemission from seven groups on silicon. Between channels, a change in the insulator's conduction edge over the channel's valence edge was 0.68 eV off (root mean square), where 0.5 was allowed and predicting no change gives 0.70. A change of insulator was 0.69 eV off for electrons, against 0.64, and 0.87 for holes, against 0.92. Without silica, both were about twice as far off as predicting no change. Against internal photoemission, the conduction edges of insulators other than silica lay 0.5 eV too low on silicon, on average, and 0.5 eV too high on germanium. Barriers for holes were 0.7 eV too high on average, and Al₂O₃'s and HfO₂'s on silicon 0.9 to 2.3 eV too high. Nine of the alloy channels weren't compared, SiGe among them. The channel's gap, which the barrier for electrons subtracts, is unchecked, as are the density, the permittivity and the bonds.", "properties": {}}, "caveats": ["By our own rule, a cell is partly crystallised if its cations' strongest Bragg peak is over half a perfect crystal's. Glassy ones have 0.15 to 0.4 of it, and some lie between.", "The hybrid's gaps of these glasses can miss those of real films by about 2 eV either way. Silica's is 9.9 eV against a measured 8.9 (Afanas'ev and Stesmans, 2000)."], "quench_ps": 13.8, "partly_crystallised": false, "density_g_cm3": 9.243, "optical_permittivity_zz": 4.137, "gap_ev": {"r2scan": 4.623, "hse06": 5.708, "dielectric_dependent_pbe0": 6.383, "dielectric_dependent_pbe0_with_vibrations": 6.066}, "cations": {"Hf": {"anions_around": 6.344, "median_bond_angstrom": 2.101}, "Lu": {"anions_around": 7.5, "median_bond_angstrom": 2.304}}, "largest_force_left_ev_angstrom": 0.036, "structure_from_learned_potential": {"lattice_angstrom": [[11.107, 0.0, 0.0], [0.0, 11.107, 0.0], [0.0, 0.0, 11.107]], "sites_fractional": [["Hf", 0.7005, 0.5877, 0.3174], ["O", 0.3485, 0.4089, 0.8592], ["O", 0.0216, 0.7283, 0.4994], ["Hf", 0.8413, 0.1973, 0.6624], ["O", 0.1184, 0.0065, 0.168], ["O", 0.5288, 0.2698, 0.1739], ["O", 0.671, 0.0709, 0.7316], ["Lu", 0.8014, 0.0516, 0.1821], ["O", 0.2522, 0.5918, 0.2103], ["O", 0.1262, 0.3094, 0.9278], ["O", 0.518, 0.5625, 0.2899], ["O", 0.9446, 0.8056, 0.7704], ["O", 0.6322, 0.3433, 0.966], ["O", 0.5156, 0.2147, 0.4464], ["Hf", 0.635, 0.2001, 0.8618], ["Hf", 0.0647, 0.9319, 0.7089], ["Lu", 0.72, 0.2999, 0.4099], ["O", 0.2152, 0.8169, 0.6132], ["Hf", 0.6966, 0.4772, 0.6612], ["Hf", 0.457, 0.5212, 0.4613], ["O", 0.2576, 0.8405, 0.0682], ["Hf", 0.616, 0.7587, 0.7048], ["Hf", 0.2666, 0.9615, 0.5167], ["O", 0.9106, 0.7415, 0.2652], ["O", 0.932, 0.0002, 0.326], ["O", 0.8205, 0.4635, 0.818], ["O", 0.7379, 0.1477, 0.5208], ["Hf", 0.4287, 0.5379, 0.7528], ["O", 0.4844, 0.7578, 0.022], ["O", 0.77, 0.6512, 0.6776], ["O", 0.432, 0.944, 0.8819], ["O", 0.8932, 0.9291, 0.0447], ["Hf", 0.3354, 0.0813, 0.8286], ["Hf", 0.917, 0.6298, 0.7919], ["O", 0.0212, 0.0159, 0.8678], ["Lu", 0.8272, 0.9796, 0.8523], ["O", 0.4234, 0.7873, 0.2572], ["O", 0.2039, 0.8734, 0.3553], ["O", 0.0871, 0.2735, 0.2812], ["Hf", 0.173, 0.4243, 0.7957], ["Hf", 0.1305, 0.6002, 0.0577], ["O", 0.9638, 0.2184, 0.0704], ["Hf", 0.4806, 0.1411, 0.2776], ["Hf", 0.0207, 0.3896, 0.5632], ["Hf", 0.055, 0.1217, 0.3906], ["Lu", 0.1645, 0.199, 0.0952], ["O", 0.5458, 0.6063, 0.61], ["Hf", 0.9396, 0.323, 0.9145], ["O", 0.6429, 0.0452, 0.3148], ["O", 0.5134, 0.5133, 0.0524], ["Hf", 0.921, 0.3527, 0.1968], ["Hf", 0.6996, 0.5148, 0.9782], ["Hf", 0.0897, 0.924, 0.0053], ["O", 0.0753, 0.9754, 0.5097], ["Hf", 0.1699, 0.6467, 0.5651], ["O", 0.4796, 0.9852, 0.158], ["O", 0.6827, 0.0651, 0.9908], ["O", 0.9924, 0.3125, 0.7337], ["O", 0.4322, 0.9757, 0.4178], ["O", 0.2329, 0.1405, 0.4612], ["O", 0.643, 0.4714, 0.4644], ["O", 0.032, 0.7458, 0.0552], ["O", 0.6714, 0.8462, 0.8593], ["O", 0.8469, 0.4195, 0.0461], ["O", 0.8211, 0.2202, 0.2692], ["O", 0.4468, 0.7255, 0.7735], ["O", 0.3205, 0.629, 0.4731], ["O", 0.6898, 0.867, 0.1525], ["O", 0.4368, 0.411, 0.6164], ["Hf", 0.8431, 0.7582, 0.102], ["O", 0.2279, 0.0722, 0.966], ["O", 0.1996, 0.3391, 0.631], ["O", 0.5946, 0.8874, 0.5861], ["O", 0.0553, 0.5341, 0.9017], ["O", 0.0601, 0.4745, 0.166], ["O", 0.4549, 0.1972, 0.9094], ["O", 0.8233, 0.452, 0.3147], ["O", 0.309, 0.1207, 0.2282], ["O", 0.9091, 0.033, 0.677], ["O", 0.1748, 0.8452, 0.8508], ["O", 0.2907, 0.3548, 0.1303], ["O", 0.3444, 0.3818, 0.3971], ["O", 0.0371, 0.5415, 0.6677], ["O", 0.8281, 0.1926, 0.8538], ["Hf", 0.5746, 0.9153, 0.0066], ["Hf", 0.204, 0.4311, 0.2859], ["O", 0.2238, 0.0356, 0.6914], ["O", 0.7168, 0.617, 0.1411], ["O", 0.6653, 0.303, 0.7094], ["O", 0.2952, 0.6199, 0.982], ["Hf", 0.5839, 0.0667, 0.569], ["O", 0.1115, 0.4865, 0.4386], ["Hf", 0.2973, 0.9374, 0.2109], ["Hf", 0.0196, 0.8408, 0.3693], ["Hf", 0.347, 0.2636, 0.5447], ["Hf", 0.3326, 0.7809, 0.9019], ["O", 0.672, 0.7485, 0.3832], ["O", 0.8234, 0.6598, 0.9465], ["O", 0.2537, 0.5826, 0.7242], ["O", 0.4294, 0.1324, 0.6524], ["Hf", 0.4471, 0.3474, 0.0309], ["O", 0.834, 0.3841, 0.5658], ["O", 0.9757, 0.2168, 0.5108], ["Hf", 0.4186, 0.6407, 0.1463], ["Hf", 0.5715, 0.8759, 0.3132], ["O", 0.6009, 0.5407, 0.8203]]}, "structure_after_r2scan": {"lattice_angstrom": [[10.977, -0.049, -0.119], [-0.049, 11.223, 0.027], [-0.119, 0.027, 10.985]], "sites_fractional": [["Hf", 0.7158, 0.5964, 0.3179], ["O", 0.349, 0.4107, 0.8622], ["O", 0.0205, 0.7294, 0.5002], ["Hf", 0.8458, 0.1979, 0.6603], ["O", 0.1172, 0.0085, 0.1692], ["O", 0.5429, 0.2757, 0.183], ["O", 0.6632, 0.0674, 0.7346], ["Lu", 0.8034, 0.0567, 0.1735], ["O", 0.2586, 0.5909, 0.2135], ["O", 0.121, 0.3197, 0.9419], ["O", 0.5261, 0.5667, 0.2893], ["O", 0.9364, 0.8051, 0.7687], ["O", 0.636, 0.3412, 0.9669], ["O", 0.5135, 0.2136, 0.4465], ["Hf", 0.6335, 0.1998, 0.8611], ["Hf", 0.058, 0.9292, 0.7036], ["Lu", 0.7142, 0.2984, 0.4031], ["O", 0.2165, 0.8193, 0.6116], ["Hf", 0.6952, 0.4729, 0.6588], ["Hf", 0.4626, 0.5242, 0.4578], ["O", 0.2605, 0.8467, 0.0637], ["Hf", 0.6166, 0.7594, 0.6979], ["Hf", 0.2604, 0.9657, 0.5111], ["O", 0.8882, 0.7198, 0.2758], ["O", 0.9222, 0.9835, 0.3164], ["O", 0.8228, 0.4628, 0.8184], ["O", 0.7352, 0.1505, 0.5216], ["Hf", 0.4296, 0.5372, 0.7501], ["O", 0.4854, 0.7581, 0.0188], ["O", 0.7682, 0.6474, 0.6753], ["O", 0.4256, 0.9431, 0.8783], ["O", 0.8926, 0.927, 0.0411], ["Hf", 0.3316, 0.0818, 0.8276], ["Hf", 0.9172, 0.6301, 0.7905], ["O", 0.0196, 0.0138, 0.8625], ["Lu", 0.8228, 0.9778, 0.8485], ["O", 0.4288, 0.7887, 0.2562], ["O", 0.2022, 0.8661, 0.3521], ["O", 0.0947, 0.2737, 0.281], ["Hf", 0.1703, 0.4276, 0.8027], ["Hf", 0.1303, 0.6062, 0.0646], ["O", 0.9525, 0.213, 0.0754], ["Hf", 0.4842, 0.141, 0.2748], ["Hf", 0.0237, 0.3905, 0.5631], ["Hf", 0.032, 0.1232, 0.3843], ["Lu", 0.1656, 0.1978, 0.0982], ["O", 0.5454, 0.6085, 0.6073], ["Hf", 0.9343, 0.323, 0.9166], ["O", 0.6479, 0.0513, 0.3103], ["O", 0.5143, 0.5117, 0.05], ["Hf", 0.9277, 0.3511, 0.2006], ["Hf", 0.7007, 0.514, 0.9797], ["Hf", 0.0887, 0.9253, 0.0047], ["O", 0.0681, 0.9726, 0.4985], ["Hf", 0.1722, 0.6498, 0.5674], ["O", 0.4807, 0.9859, 0.1541], ["O", 0.6829, 0.0651, 0.9905], ["O", 0.9981, 0.3192, 0.7401], ["O", 0.427, 0.9804, 0.4087], ["O", 0.2268, 0.1426, 0.4585], ["O", 0.6499, 0.474, 0.4646], ["O", 0.0343, 0.7515, 0.083], ["O", 0.6699, 0.8443, 0.8572], ["O", 0.8485, 0.4198, 0.0493], ["O", 0.8594, 0.208, 0.2984], ["O", 0.4507, 0.7241, 0.7718], ["O", 0.3214, 0.6255, 0.4764], ["O", 0.6911, 0.8689, 0.154], ["O", 0.4466, 0.4106, 0.6166], ["Hf", 0.8396, 0.7586, 0.1032], ["O", 0.2231, 0.0749, 0.9637], ["O", 0.2043, 0.3445, 0.6348], ["O", 0.5902, 0.8901, 0.5787], ["O", 0.0584, 0.5444, 0.9046], ["O", 0.0603, 0.4768, 0.1689], ["O", 0.4531, 0.1973, 0.9111], ["O", 0.8155, 0.4422, 0.3044], ["O", 0.3129, 0.1215, 0.2194], ["O", 0.9028, 0.0304, 0.6706], ["O", 0.1651, 0.8384, 0.8502], ["O", 0.296, 0.3536, 0.1329], ["O", 0.3495, 0.3836, 0.3978], ["O", 0.0372, 0.5424, 0.6667], ["O", 0.8297, 0.1897, 0.8516], ["Hf", 0.5715, 0.915, 0.0047], ["Hf", 0.2087, 0.4312, 0.286], ["O", 0.2177, 0.033, 0.6893], ["O", 0.7094, 0.6214, 0.1382], ["O", 0.6679, 0.2995, 0.7083], ["O", 0.2942, 0.6237, 0.9862], ["Hf", 0.5806, 0.0691, 0.5701], ["O", 0.1112, 0.4853, 0.4362], ["Hf", 0.2997, 0.9379, 0.2116], ["Hf", 0.0164, 0.8342, 0.3628], ["Hf", 0.3445, 0.2649, 0.5436], ["Hf", 0.3288, 0.7777, 0.895], ["O", 0.669, 0.7494, 0.3902], ["O", 0.8285, 0.658, 0.9495], ["O", 0.2528, 0.5882, 0.7317], ["O", 0.425, 0.1337, 0.6525], ["Hf", 0.4506, 0.347, 0.033], ["O", 0.8358, 0.3797, 0.5631], ["O", 0.9857, 0.2146, 0.5237], ["Hf", 0.4251, 0.642, 0.1456], ["Hf", 0.5755, 0.8787, 0.3174], ["O", 0.6018, 0.5356, 0.8193]]}, "run_times": ["r²SCAN and HSE06 on the channel's crystal in our DFT code (8 atoms): 26 s on 16 vCPUs (Intel Xeon).", "melt, quench and vibrations of the glass with PET-MAD, 6 runs (106 atoms): 2,102 to 2,278 s each on 4 vCPUs (AMD EPYC).", "r²SCAN relaxation of the glass in our DFT code, 6 runs (106 atoms): 373 to 878 s each on 16 vCPUs (AMD EPYC, Intel Xeon).", "levels of the glass in our DFT code, once with HSE06 and twice with dielectric-dependent PBE0, 6 runs (106 atoms): 499 to 894 s each on 16 vCPUs (AMD EPYC, Intel Xeon).", "melt and quench of the insulator on the channel with PET-MAD, 10 runs (216 atoms): 891 to 3,690 s each on 16 vCPUs (AMD EPYC).", "r²SCAN relaxation of the stack in our DFT code, 10 runs (216 atoms): 220 to 406 s each on 16 vCPUs (Intel Xeon)."]}